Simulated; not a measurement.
{"formula": "CrPd12Cu3", "space_group": "P4/mmm", "property": "magnetic ground state among collinear orders", "method": {"name": "r²SCAN", "program": "dft", "known_error": "On metals of V to Ni other than oxides and halides in our tests, it told rightly whether a magnet has a net moment or is an antiferromagnet in 82 of 96, made strong magnets' net moments 14% too large on average, and gave moments to 13 of 22 that have no magnetic order. Its competing phases and elements may have used any of our builds. Put on one zero, their energies agreed within 0.13 meV per atom in nine of ten, but about one magnetic run in fifty ended in another state."}, "notes": ["The moments are spins alone, and a site's is that within a sphere whose radius is about 0.4 of its atom's shortest bond.", "r²SCAN puts the magnetic metals Cr, Fe and Co too low in energy beside many of their compounds, so one that has been made can seem unstable, most of all where that element is among its competing phases.", "Plain r²SCAN's moments in the antiferromagnetic metals that we tested were about right where the measured ones are large, but 1 to 2 μB too high where those are about 2 μB or less. Plain r²SCAN also gives moments, small or large, to many metals that have no magnetic order."], "caution": "Some of these results are doubtful; see the notes after them.", "structure": {"cell": {"a": 3.853, "c": 15.389}, "sites": [["Cr", "1a", 0, 0, 0], ["Pd", "1c", 0.5, 0.5, 0], ["Pd", "1d", 0.5, 0.5, 0.5], ["Pd", "2h", 0.5, 0.5, 0.2519], ["Pd", "4i", 0, 0.5, 0.1271], ["Pd", "4i", 0, 0.5, 0.3762], ["Cu", "1b", 0, 0, 0.5], ["Cu", "2g", 0, 0, 0.2525]], "relaxed_in": "r²SCAN", "starting_structure": "a calculated one from the Alexandria database"}, "values": {"magnetic_order": "antiferromagnetic", "kind_of_order_is_decided_in_this_method": true, "net_moment_μB_per_formula_unit": 0.0, "site_moments_μB": {"Cr": [3.32, -3.32]}, "list_of_orders": [{"order": "the ground state's order (spins opposed in all of the Cr–Cr pairs at 3.86 Å and all at 15.33 Å)", "energy_meV_per_magnetic_atom": -123}, {"order": "spins opposed in all of the Cr–Cr pairs at 3.86 Å and none at 15.33 Å", "energy_meV_per_magnetic_atom": -120}, {"order": "spins opposed in half of the Cr–Cr pairs at 3.86 Å and none at 15.33 Å", "energy_meV_per_magnetic_atom": -19.8}, {"order": "spins opposed in half of the Cr–Cr pairs at 3.86 Å and all at 15.33 Å", "energy_meV_per_magnetic_atom": -19.0}, {"order": "parallel spins", "energy_meV_per_magnetic_atom": 0}]}, "ground_state": {"method": "r²SCAN", "program": "dft", "energy_above_hull_meV_per_atom": 6}, "notes_on_the_results": {"notes": ["By their coarse meshes of k-points, the list's energies can be several meV off.", "Spins are opposed in all of the Cr–Cr pairs at 3.85 Å and in none at 5.45 Å. The spins form alternating (111) layers, 2.7 Å apart.", "This is the lowest state found from six collinear starts. The list's distances and energies, per Cr, are from rougher runs with fewer k-points, on the structure relaxed from parallel spins. With the two compared states relaxed and with the full k-points, this state lies 121 meV per Cr below parallel spins. The list leaves out further states, from +13.6 up."]}}